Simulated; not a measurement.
{"formula": "AlMo4Te4Se4", "space_group": "F-43m", "property": "relaxed structure and formation energy", "method": {"name": "r²SCAN", "program": "dft", "known_error": "On compounds other than oxides and halides in our tests, it missed measured formation enthalpies by 0.06 eV per atom and volumes by 1.6% on average. Its competing phases and elements may have used any of our builds. Put on one zero, their energies agreed within 0.13 meV per atom in nine of ten, but about one magnetic run in fifty ended in another state."}, "notes": ["A learned potential took the relaxation's first steps, and DFT finished it. No distortion of lower symmetry was looked for, except any that an order of spins or orbitals brings, so the crystal may be unstable against one.", "The values with spin–orbit coupling rest on a further run, with no atom moved and the spins started along c. All the others leave it out.", "The hull is built from a list of measured and predicted phases of these elements, in the same method. Most of those were relaxed by a learned potential and then loosely by DFT, which in a few left the potential's cell as it was.", "In our tests the cohesive energies of 22 transition metals missed by 0.4 eV per atom on average, and a compound carries its elements' errors in proportion.", "The formation energy is relative to fcc Al, bcc Mo, trigonal Te and trigonal Se.", "Our list of phases has no other structure of this formula, so none was compared.", "r²SCAN can choose the wrong magnetic order, or give one to a crystal that really has none."], "caution": "Some of these results are doubtful; see the notes after them.", "values": {"formation_energy_eV_per_atom": -0.561, "energy_above_hull_meV_per_atom": 6, "cohesive_energy_eV_per_atom": 4.05, "band_gap_eV": 0.35, "gap_is_direct": false, "least_direct_gap_eV": 0.41, "density_g_per_cm3": 6.6, "volume_Å3_per_atom": 23.95, "magnetic_order": "ferromagnetic", "kind_of_order_is_decided_in_this_method": false, "net_moment_μB_per_formula_unit": 1.0, "formation_energy_with_spin_orbit_eV_per_atom": -0.554, "band_gap_with_spin_orbit_eV": 0.28, "dimensions_of_bonding": 3, "is_polar": false, "nearest_neighbours_Å": {"Mo–Se": 2.48, "Al–Te": 2.55}, "neighbours": {"Al": "4 Te at 2.55 Å [AlTe₄ tetrahedron]", "Mo": "3 Se at 2.48 Å, 3 Mo at 2.89 Å and 3 Te at 2.95 Å [MoSe₃Te₃ octahedron, angles 71 to 106°]", "Te": "1 Al at 2.55 Å and 3 Mo at 2.95 Å", "Se": "3 Mo at 2.48 Å"}, "lowest_mixture_of_other_formulas": [{"formula": "Mo3Te4", "space_group": "R-3", "share_of_atoms": 0.404, "formation_energy_eV_per_atom": -0.302, "structure_is_from": "the Materials Project"}, {"formula": "MoSe2", "space_group": "P6_3/mmc", "share_of_atoms": 0.346, "formation_energy_eV_per_atom": -0.746, "structure_is_from": "the Materials Project"}, {"formula": "Al2TeSe2", "space_group": "I4_1md", "share_of_atoms": 0.192, "formation_energy_eV_per_atom": -0.879, "structure_is_by_analogy": true}, {"formula": "MoTe2", "space_group": "P6_3/mmc", "share_of_atoms": 0.058, "formation_energy_eV_per_atom": -0.303, "structure_is_from": "the Materials Project"}], "energy_above_that_mixture_meV_per_atom": 6}, "structure": {"cell": {"a": 10.758}, "sites": [["Al", "4a", 0, 0, 0], ["Mo", "16e", 0.4051, 0.4051, 0.4051], ["Te", "16e", 0.137, 0.137, 0.137], ["Se", "16e", 0.6301, 0.6301, 0.6301]], "relaxed_in": "r²SCAN", "before_relaxation": {"source": "a calculated one, made by putting other elements into a structure from the Materials Project or the Crystallography Open Database and relaxing it with the learned potential PET-OMat", "space_group": "F-43m", "cell": {"a": 10.752}, "sites": [["Al", "4a", 0, 0, 0], ["Mo", "16e", 0.4053, 0.4053, 0.4053], ["Te", "16e", 0.1377, 0.1377, 0.1377], ["Se", "16e", 0.6315, 0.6315, 0.6315]]}}, "notes_on_the_results": {"notes": ["Through its 4 Te, Al shares corners with 12 Mo. Through its 3 Te and 3 Se, Mo shares edges with 6 Mo, and corners with 3 Al.", "The magnetic order is undecided, since the lowest states are too close to rank with confidence.", "A distortion to a lower symmetry strains the crystal by up to 0.9% and shifts atoms by up to 0.05 Å, which is averaged out in the structure that is given. Before that averaging, half of Mo has 3 Se (2 at 2.48 and 1 at 2.50 Å) and half has 3 Se (2 at 2.47 and 1 at 2.48 Å).", "The band gap is indirect, from a point near k = (0.33, 0.07, 0) to X. Both edges of the gap belong to the minority spin. The least direct gap within one spin lies at X. Here k is in the reciprocal axes of the conventional cell.", "Spin–orbit coupling changes the gap by at most a third, and on average narrows the direct gaps by under a third of the least one, so the bands are taken not to be inverted by it.", "In r²SCAN, a gap as narrow as this crystal's is often half the real one, or less."]}, "run_times": {"relaxation_and_ground_state": ["The learned potential PET-MAD, first guess at the structure, which DFT may not use (13 atoms): 13 s on 4 vCPUs (AMD EPYC).", "r²SCAN single point, 18 runs (13 atoms): from 10 s (5×5×5 k-mesh, light settings) to 41 s (4×4×4 k-mesh, spin-polarised, light settings) on 4 vCPUs (AMD EPYC), summing to 7.3 min.", "r²SCAN single point, 12 runs (spin-polarised): from 12 s (26 atoms, 24 k-points, light settings) to 42 s (26 atoms, 216 k-points) on 16 vCPUs (AMD EPYC), summing to 4.0 min.", "r²SCAN relaxation, 4 runs (spin-polarised): from 12 s (13 atoms, 5×5×5 k-mesh, 2 steps) to 46 s (26 atoms, 64 k-points, 6 steps) on 16 vCPUs (AMD EPYC), summing to 1.9 min.", "r²SCAN single point with band energies, 3 runs (13 atoms, 5×5×5 k-mesh, spin-polarised): from 19 s (bands at 15 k-points) to 42 s (bands at 95 k-points) on 16 vCPUs (AMD EPYC), summing to 85 s.", "r²SCAN single point with band energies (13 atoms, 48 k-points, bands at 16 k-points, spin-polarised): 40 s on 4 vCPUs (AMD EPYC).", "r²SCAN+SOC single point with band energies, 2 runs (13 atoms, 48 k-points): 56 s (bands at 16 k-points) and 74 s (with a search for the band edges over many further k-points) on 16 vCPUs (AMD EPYC).", "Together these used 3.1 vCPU-hours."]}}